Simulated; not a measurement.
{"formula": "Sc2VAl3", "space_group": "R-3m", "property": "electric field gradients and quadrupole couplings", "method": {"name": "r²SCAN", "program": "dft", "known_error": "In our tests on 74 crystals, none a known magnet or with a U, 83 quadrupole couplings lay typically 10% from the measured ones, but small ones can be far off, and in four salts with nearly degenerate d orbitals Fe's Mössbauer splittings were mostly 1.6 to 3 times too large."}, "notes": ["The gradients are for atoms at rest. Vzz is the tensor's principal value of largest size. A coupling is the size of eQVzz/h, for the isotope's tabulated quadrupole moment Q (Stone, IAEA, INDC(NDS)-0833, 2021).", "The gradients are those of the magnetic state, whose order, uneven filling of the orbitals or slight distortion can give a site a gradient or an asymmetry that the structure's symmetry forbids. Where it makes a site's atoms differ, the largest is given. An NQR line leaves out the hyperfine field of that order, which would split it.", "The remaining notes are on the crystal's structure and ground state.", "r²SCAN can give a metal moments that are too large, or that the real one lacks, and can choose the wrong order."], "caution": "Some of these results are doubtful; see the notes after them.", "structure": {"cell": {"a": 5.385, "c": 13.026}, "sites": [["Sc", "6c", 0, 0, 0.3725], ["V", "3a", 0, 0, 0], ["Al", "9d", 0.5, 0, 0.5]], "relaxed_in": "r²SCAN", "starting_structure": "a calculated one from the Alexandria database"}, "values": {"sites": {"Sc": {"Vzz_1e21_V_per_m2": 3.01, "asymmetry": 0.0, "isotope": "45Sc", "quadrupole_coupling_size_MHz": 16.0, "highest_NQR_line_MHz": 3.43}, "V": {"Vzz_1e21_V_per_m2": 0.59, "asymmetry": 0.0, "isotope": "51V", "quadrupole_coupling_size_MHz": 0.744, "highest_NQR_line_MHz": 0.159}, "Al": {"Vzz_1e21_V_per_m2": -2.56, "asymmetry": 0.06, "Vzz_axis": "towards a neighbouring V", "isotope": "27Al", "quadrupole_coupling_size_MHz": 9.06, "highest_NQR_line_MHz": 2.72}}}, "ground_state": {"method": "r²SCAN", "program": "dft", "energy_above_hull_meV_per_atom": 0, "magnetic_order": "antiferromagnetic"}, "notes_on_the_results": {"notes": ["Among the atoms of Al, Vzz lies along 3 different directions.", "By Löwdin's projections, Al's p orbital along the axis of Vzz holds 1.01 electrons, and the two across it 0.81 each on average. These counts move charge from anions to cations, so they compare only between sites with like neighbours, and to about 0.03 electron. In our tests such counts followed large changes of a gradient, but not always those of about 10%.", "At Sc and V, a coarser mesh of k-points may change the gradient by up to a quarter, or by 0.04 × 10²¹ V/m² where it is small."]}, "run_times": {"this_property": ["r²SCAN single point with electric field gradients, 2 runs (12 atoms, spin-polarised): 18 s (500 k-points) and 22 s (864 k-points) on 16 vCPUs (AMD EPYC).", "r²SCAN single point (12 atoms, 500 k-points, spin-polarised): 19 s on 16 vCPUs (AMD EPYC).", "Together these used 16 vCPU-minutes."]}}